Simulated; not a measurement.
{"what": "The least recoil energy that knocks GeO off a surface, as in sputtering and in the ion step of plasma atomic layer etching", "surface": "Si₀.₅Ge₀.₅(100)-(2×1), with one H on each dimer atom, then modified (added O: 16 in the cell, or 13.1 per nm²)", "kick": "It's given to the group GeO, led by its Ge, with ligands that it shared with its neighbours, along the outward normal. All its atoms get the same velocity, whereas a real collision usually hits one. Of a recoil of the Ge alone, only 82% would be the motion of the group as a whole, so its threshold could be quite different.", "series": "Other records change the material, its ending, the modifier, its coverage, the kicked atoms or the angle.", "method": "Born–Oppenheimer molecular dynamics in plane-wave PAW DFT, with r²SCAN in VASP, a cutoff of 400 eV and no dipole correction. It has a shifted 2×2 mesh, Gaussian smearing of 0.08 eV, whose free energy it follows, and the PAW files Ge, H, O and Si.", "search": "The kicked atoms are given one common velocity, and the rest start still, at 0 K. Velocity Verlet moves them on VASP's forces, with no thermostat and a time step that keeps each move under about 0.1 Å. As bonds stretch, the electrons are solved again from spin-polarised starts, and a lower state is taken. A trial near the threshold then goes back to about where that state became the lower. The energy that it still gains is added to the outward motion of the kicked atoms and their ligands. A trial ends once the leading atom has turned back, or has come clear, with whatever it carries, by 2.5 Å more than the covalent radii's sum and at least 4 Å, or by 0.8 Å less once it's over the whole slab and pulled by under 0.2 eV/Å. One that does neither in 1.6 ps or 700 steps, or that nears the slab's next image, counts as not leaving. One that is clear counts as leaving if it has energy to spare. That is its kinetic energy along the normal, less the binding that remains and the numerical drift of the total energy, of which a hot molecule, or one with atoms that weren't kicked, is charged only its rise's share. The binding comes from the slab and the fragment calculated apart, each neutral and as it stands. Kicks are tried until one that takes it off and one that doesn't lie within 6%. That assumes that a stronger kick never does less, which can fail where the atom runs into others or can take them with it.", "limits": "This is one site and one direction, and counts only the first flight. What leaves is taken to be neutral, and the electrons stay in their lowest state that was found. Their total spin is free to change, which a real flight may be too quick for, and would then cost more. There are no vibrations, which would spread the threshold, and no spin–orbit coupling, which would lower it for a heavy open-shell atom. It isn't the ion energy at which sputtering begins, since an ion passes on only part of its energy, and that has to be turned outwards.", "check_against_measurements": "Three thresholds in r²SCAN were checked against electron-beam damage. A threshold's largest part is the energy to free an atom, which was checked by 24 elements' cohesive energies, without zero-point or spin–orbit terms. In r²SCAN those are a mean of 0.36 eV (6%) off, and the differences between elements 0.51 eV (25%), of which 94% have the right sign. The three thresholds meet the marks that were set beforehand, and those differences miss theirs, of 20%. Neither check has a surface of this sort, so it's unchecked.", "slab": "Ge₂₈H₂₄O₁₆Si₂₈, over 122 Å². The slab was cut from the bulk crystal, with 7 atomic layers and an H-capped back. The lowest 2 layers and their H are held. Of the surface before its modification: The alloy is one random arrangement, with each layer half Ge and every dimer Si–Ge, whereas Ge gathers at a real face. The modified layer is the lowest, in r²SCAN+rVV10 in our DFT code, of those that learned potentials proposed after 17,257 trial structures. A plasma leaves a layer that is less ordered, and often thicker. Its lattice is r²SCAN+rVV10's, from our DFT code. Its free atoms were relaxed in r²SCAN in VASP, to a largest force of 0.04 eV/Å.", "threshold_in_r²SCAN": {"no_threshold": "The search was stopped unfinished, for want of computing time. A kick of 17.43 eV took the Ge off, as Ge. One of 15.01 eV didn't."}, "the_kicked_atoms": {"about": "In r²SCAN, before the kick. Bonds are judged by distance, up to 1.25 times the covalent radii's sum, but none is counted between a compound's cations, and only one for an H on a non-metal. Bader's charges scatter by about 0.1 e between like atoms, and divide a bond between the host's own atoms unreliably.", "kicked_mass_Da": 88.6, "depth_of_the_Ge_under_the_highest_atom_Å": 4.52, "bonds_to_the_rest_Å": {"Ge–Si": [2.39], "Ge–Ge": [2.37, 2.54], "O–Si": [1.62]}, "bonds_within_the_group_Å": {"Ge–O": [1.84]}, "in_the_way": "Going straight, a kicked Ge would pass 1.77 Å from H 89. They're 3.57 Å apart at rest, and their covalent radii sum to 1.51.", "Bader_charges_e": {"the_kicked_Ge": 0.43, "the_whole_group": -1.0, "mean_of_the_atoms_that_hold_it": {"Ge": 0.34, "Si": 2.06}}, "the_slab's_gap_on_these_k_points_eV": 1.45}, "frozen_removal_energy": {"about": "The energy to take the kicked atoms far away with every atom frozen, theirs and the slab's, as single points on the r²SCAN structure. The slab and the free atoms are each neutral, and each the lowest that a few starting spins led to. The other methods start from r²SCAN's electronic states, and only rVV10 has long-range dispersion. Nothing relaxes, so it's more than a desorption energy.", "eV": {"r²SCAN": 8.36, "r²SCAN+rVV10": 8.61, "PBEsol": 8.06, "RPBE": 6.66, "HSE06": 8.55}, "the_methods": "agree that it costs energy", "spread_eV": 1.95, "spread_%_of_r²SCAN's": 23.4, "moments_in_r²SCAN_μB": {"free GeO": 0, "the slab that is left": 2.0}}, "trials_in_r²SCAN": [{"kick_eV": 12.01, "outcome": "the Ge turned back", "after_fs": 247, "steps_calculated": 177, "highest_rise_of_the_group's_centre_Å": 4.43, "gained_by_changes_of_spin_state_eV": 0.05, "drift_of_the_total_energy_%_of_the_kick": 3.0}, {"kick_eV": 15.01, "outcome": "the Ge turned back", "after_fs": 210, "steps_calculated": 158, "highest_rise_of_the_group's_centre_Å": 5.04, "gained_by_changes_of_spin_state_eV": 0.06, "drift_of_the_total_energy_%_of_the_kick": 1.8}, {"kick_eV": 17.43, "outcome": "Ge leaves", "kicked_atoms_that_the_Ge_left_behind": ["O"], "after_fs": 202, "steps_calculated": 142, "highest_rise_of_the_group's_centre_Å": 7.23, "kinetic_energy_along_the_normal_eV": 1.31, "binding_that_remains_eV": 0.28, "spare_eV": 1.02, "gained_by_changes_of_spin_state_eV": 0.06, "drift_of_the_total_energy_%_of_the_kick": 0.1}, {"kick_eV": 18.76, "outcome": "Ge leaves", "kicked_atoms_that_the_Ge_left_behind": ["O"], "after_fs": 172, "steps_calculated": 122, "highest_rise_of_the_group's_centre_Å": 7.33, "kinetic_energy_along_the_normal_eV": 3.26, "binding_that_remains_eV": 0.29, "spare_eV": 2.88, "gained_by_changes_of_spin_state_eV": 0.03, "drift_of_the_total_energy_%_of_the_kick": 0.4}], "the_slowest_flight_that_left": {"about": "In r²SCAN, after the kick of 17.43 eV. The rise, the kinetic energy and the pull are along the normal, for the centre of mass of the kicked atoms with any ligands that hung on them, less any that have broken away. Their moment is that within the PAW spheres, which hold only part of it.", "columns": ["fs", "rise_Å", "kinetic_energy_eV", "the_cell's_potential_energy_eV", "pull_back_eV_per_Å", "moment_μB"], "rows": [[8.69, 0.53, 15.89, 1.52, 5.44, 0.0], [17.69, 1.03, 12.55, 4.34, 7.26, 0.0], [28.19, 1.54, 9.52, 6.12, 4.98, 0.33], [40.19, 2.05, 7.43, 6.05, 3.04, 0.01], [52.19, 2.52, 6.97, 5.7, -1.04, 0.02], [65.69, 3.05, 6.7, 6.42, 1.94, 0.14], [79.19, 3.54, 5.62, 7.9, 2.37, 0.26], [94.19, 4.04, 4.4, 8.46, 2.04, 0.42], [110.0, 4.52, 4.25, 9.3, 1.44, 0.53], [128.68, 5.02, 2.33, 9.82, 4.4, 0.55], [152.68, 5.51, 1.73, 11.41, 2.89, 0.55], [184.18, 6.0, 1.06, 11.2, 1.45, 0.69], [191.68, 7.03, 1.37, 11.59, 0.37, 0.7], [193.18, 7.06, 1.36, 11.54, 0.36, 0.71]], "hardest_pull_eV_per_Å": 7.26, "at_a_rise_of_Å": 1.03, "as_Ge_comes_clear": {"angle_from_the_normal_deg": 48, "kinetic_energy_of_its_sideways_motion_eV": 1.66, "kinetic_energy_of_the_slab_eV": 3.43, "largest_move_of_an_atom_of_the_slab_Å": 1.93}}, "tests_of_the_method": {"The frozen removal energy in r²SCAN on a Γ-centred 3×3 mesh": {"eV": 8.37, "difference_eV": 0.01, "difference_%": 0.1}}, "structure": {"about": "In Å, with atoms counted from 0.", "cell": [[11.067, 0.0, 0.0], [0.0, 11.067, 0.0], [0.0, 0.0, 27.6]], "symbols": ["Si", "Si", "Ge", "Si", "Ge", "Si", "Ge", "Ge", "Ge", "Si", "Ge", "Si", "Si", "Si", "Ge", "Ge", "H", "H", "H", "H", "H", "H", "H", "H", "H", "H", "H", "H", "H", "H", "H", "H", "Si", "Ge", "Ge", "Si", "Ge", "Si", "Si", "Ge", "Si", "Ge", "Si", "Ge", "Si", "Ge", "Ge", "Si", "Ge", "Si", "Si", "Ge", "Si", "Ge", "Ge", "Si", "Si", "Ge", "Ge", "Ge", "Si", "Si", "Si", "Ge", "Si", "H", "O", "H", "O", "O", "O", "H", "H", "O", "O", "O", "O", "O", "O", "Ge", "Si", "Si", "Ge", "Si", "Ge", "Ge", "H", "H", "O", "H", "O", "O", "H", "O", "O", "O"], "positions": [[8.3, 5.533, 2.959], [0.0, 8.3, 2.959], [8.3, 0.0, 2.959], [0.0, 2.767, 2.959], [2.767, 5.533, 2.959], [5.533, 8.3, 2.959], [2.767, 0.0, 2.959], [5.533, 2.767, 2.959], [9.683, 4.15, 4.343], [1.383, 6.917, 4.343], [9.683, 9.683, 4.343], [1.383, 1.383, 4.343], [4.15, 4.15, 4.343], [6.917, 6.917, 4.343], [4.15, 9.683, 4.343], [6.917, 1.383, 4.343], [7.483, 4.721, 2.046], [9.133, 6.326, 2.044], [0.831, 9.102, 2.049], [10.237, 7.505, 2.044], [7.467, 10.225, 2.018], [9.121, 0.841, 2.006], [10.257, 1.954, 2.036], [0.807, 3.582, 2.037], [3.584, 6.371, 2.0], [1.93, 4.685, 2.029], [6.342, 9.119, 2.042], [4.724, 7.488, 2.036], [1.928, 10.234, 2.017], [3.598, 0.842, 2.015], [6.372, 3.599, 2.017], [4.704, 1.916, 2.021], [0.06, 5.529, 5.738], [2.706, 8.32, 5.686], [11.059, 0.012, 5.729], [2.757, 2.778, 5.714], [5.542, 5.517, 5.712], [8.272, 8.295, 5.677], [5.531, 11.091, 5.768], [8.356, 2.725, 5.816], [1.512, 4.222, 7.129], [4.161, 7.015, 7.066], [1.333, 9.655, 7.071], [4.112, 1.41, 7.186], [6.921, 4.135, 7.089], [9.627, 6.892, 7.042], [6.953, 9.691, 7.13], [9.69, 1.259, 7.217], [2.809, 5.668, 8.537], [5.664, 8.201, 8.455], [2.857, 10.785, 8.404], [5.516, 2.946, 8.62], [8.281, 5.456, 8.407], [10.909, 8.389, 8.455], [8.233, 11.135, 8.662], [0.425, 3.134, 8.913], [4.179, 9.376, 9.734], [6.811, 1.525, 10.069], [9.658, 4.222, 9.899], [1.092, 6.891, 9.854], [9.612, 9.71, 9.988], [2.127, 1.453, 10.792], [5.043, 0.74, 11.45], [8.346, 2.834, 11.364], [0.738, 10.399, 12.264], [9.27, 1.938, 12.212], [5.359, 0.707, 13.036], [5.416, -0.195, 13.409], [3.701, 1.659, 11.156], [1.33, 11.921, 12.066], [0.064, 10.263, 13.733], [-0.65, 10.858, 13.977], [0.211, 5.276, 12.503], [-0.211, 1.771, 8.271], [1.91, 9.286, 12.224], [4.808, -0.781, 10.947], [1.463, 2.809, 10.171], [1.955, 0.365, 9.616], [8.412, 8.924, 10.773], [4.68, 4.93, 9.999], [7.967, 7.544, 11.505], [5.918, 7.624, 13.827], [6.647, 6.496, 9.787], [10.583, 5.821, 11.311], [2.719, 8.074, 11.106], [3.78, 5.984, 12.095], [2.793, 5.134, 12.926], [7.578, 3.763, 12.326], [9.358, 6.772, 11.865], [4.2, 9.048, 14.201], [5.077, 9.034, 13.801], [6.373, 7.364, 15.363], [6.598, 6.467, 15.625], [7.202, 7.905, 12.877], [5.084, 6.35, 13.298], [-0.401, 10.24, 11.101]], "held_atoms": [0, 1, 2, 3, 4, 5, 6, 7, 8, 9, 10, 11, 12, 13, 14, 15, 16, 17, 18, 19, 20, 21, 22, 23, 24, 25, 26, 27, 28, 29, 30, 31], "kicked_atoms": [84, 74], "direction_of_the_kick": [0, 0, 1], "moves_of_over_0.2_Å_by_the_end_of_the_trial_at_17.43_eV": {"Ge 45": [0.16, 0.11, 0.23], "Ge 46": [0.09, -0.01, 0.27], "Ge 48": [0.12, 0.03, 0.17], "Si 50": [-0.18, -0.06, -0.07], "Ge 53": [0.31, -0.07, 0.38], "Ge 54": [0.17, -0.1, 0.25], "Si 55": [0.0, 0.01, 0.27], "Si 56": [-0.26, -0.14, -0.03], "Ge 57": [-0.05, -0.23, 0.1], "Ge 58": [0.18, 0.28, 0.19], "Ge 59": [0.9, 0.55, 0.45], "Si 60": [0.25, 0.04, 0.59], "Si 61": [-0.19, -0.29, 0.21], "Si 62": [-0.1, -0.34, 0.05], "Si 64": [-0.4, 0.25, 0.94], "H 65": [-0.14, 0.16, 0.06], "O 66": [-0.27, -0.31, 0.09], "H 67": [0.12, -0.2, 0.08], "O 68": [-0.11, -0.39, -0.04], "O 69": [-0.24, -0.07, 0.26], "O 70": [-0.94, 1.4, 0.12], "H 71": [-0.53, 1.03, 0.76], "H 72": [0.2, 0.33, 0.27], "O 73": [-0.15, 0.21, 0.1], "O 74": [-0.81, 0.3, 1.73], "O 75": [-0.23, -0.32, 0.06], "O 76": [-0.24, -0.23, 0.38], "O 77": [-0.22, -0.3, 0.14], "Ge 79": [0.11, -0.15, 0.15], "Si 81": [0.07, -0.58, 0.15], "Ge 82": [-0.05, -0.08, 0.19], "Si 83": [0.24, 0.42, 0.29], "Ge 84": [-1.5, 2.0, 7.23], "Ge 85": [0.26, -1.12, 0.39], "H 86": [0.88, -1.47, 0.46], "H 87": [-0.21, 0.03, 0.0], "O 88": [0.07, 0.18, 0.33], "H 89": [0.07, -0.5, -0.32], "O 90": [-0.02, -0.7, 0.61], "O 91": [0.46, -0.84, -0.1], "H 92": [1.04, 0.54, -0.15], "O 93": [-0.14, -0.13, 0.09], "O 94": [0.22, -0.68, 0.17], "O 95": [-0.29, -0.18, 0.96]}}, "run_times": ["r²SCAN relaxation in VASP (96 atoms): 1,753 s on 32 vCPUs (AMD EPYC).", "single point in VASP (r²SCAN), 6 runs (94 to 96 atoms): 96 to 1,398 s each on 32 vCPUs (AMD EPYC, Intel Xeon).", "single points of a free atom or molecule in VASP, in several spin states (r²SCAN), 2 runs (1 to 2 atoms): 32 to 181 s each on 16 vCPUs (AMD EPYC, Intel Xeon).", "a leg of a r²SCAN trajectory in VASP, 25 runs (96 atoms): 2,509 to 5,842 s each on 32 vCPUs (AMD EPYC, Intel Xeon).", "single points in VASP (r²SCAN, r²SCAN+rVV10, PBEsol, RPBE), 2 runs (94 to 96 atoms): 158 to 745 s each on 32 vCPUs (AMD EPYC, Intel Xeon).", "single points of a free atom or molecule in VASP, in several spin states (r²SCAN, r²SCAN+rVV10, PBEsol, RPBE) (2 atoms): 164 s on 16 vCPUs (AMD EPYC).", "r²SCAN single point in VASP, with Bader's charges by critic2 (96 atoms): 160 s on 32 vCPUs (Intel Xeon).", "single points in VASP (r²SCAN, HSE06), 2 runs (94 to 96 atoms): 2,006 to 4,967 s each on 32 vCPUs (AMD EPYC).", "single points of a free atom or molecule in VASP, in several spin states (r²SCAN, HSE06) (2 atoms): 214 s on 16 vCPUs (AMD EPYC)."]}